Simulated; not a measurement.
{"formula": "In3Te", "space_group": "P4/mmm", "property": "plasma frequency and Fermi velocity", "method": {"name": "r²SCAN+rVV10", "program": "The DFT code and BoltzTraP2 26.3.1", "known_error": "In our tests on 28 metals, its plasma frequencies missed the measured ones by 13% in the median and were mostly too high, most of all in the magnets Fe and FeSn, at 1.7 and 2.6 times the measured."}, "notes": ["BoltzTraP2 interpolated the bands from 440 irreducible k-points. The sums over the Fermi surface are at 300 K, without spin–orbit coupling. The plasma frequency is Drude's, unscreened. All electrons are taken to have one mean free path λ, which isn't calculated. Correlations that make electrons heavier are left out."], "values": {"plasma_frequency_eV": 5.4, "rms_fermi_velocity_1e5_m_per_s": 10.1, "resistivity_times_mean_free_path_1e-16_ohm_m2": 18.8, "lowest_plasma_frequency_eV": 3.44, "highest_plasma_frequency_eV": 6.15, "resistivity_times_mean_free_path_along_best_axis_1e-16_ohm_m2": 14.9, "resistivity_times_mean_free_path_along_worst_axis_1e-16_ohm_m2": 39.0}, "structure": {"cell": {"a": 3.963, "c": 7.123}, "sites": [["In", "1a", 0, 0, 0], ["In", "2h", 0.5, 0.5, 0.2549], ["Te", "1b", 0, 0, 0.5]], "relaxed_in": "r²SCAN+rVV10", "starting_structure": "a calculated one from the Alexandria database"}, "ground_state": {"method": "r²SCAN+rVV10", "program": "dft", "energy_above_hull_meV_per_atom": 127, "magnetic_order": "none"}, "notes_on_the_results": {"notes": ["The plasma frequency is 6.15 eV in the ab plane and 3.44 along c, with a root mean square of 5.40. On their own k-mesh, these sums have 0.31 states per eV and atom at the Fermi level.", "The resistivity times λ is 14.9 × 10⁻¹⁶ Ω m² in the ab plane and 39.0 along c, with a harmonic mean of 18.8."]}, "run_times": {"this_property": ["r²SCAN+rVV10 single point with band energies, 2 runs (4 atoms, 384 k-points): 12 s (bands at 75 k-points) and 14 s (bands at 192 k-points) on 4 vCPUs (AMD EPYC).", "r²SCAN+rVV10 single point with band energies, 3 runs (4 atoms, 384 k-points): from 5 s to 10 s (both of those: bands at 320 k-points) on 16 vCPUs (AMD EPYC), summing to 22 s.", "BoltzTraP2, band interpolation and Boltzmann transport, 3 runs (4 atoms): from 10 s (6 bands, 75 irreducible k-points) to 16 s (7 bands, 440 irreducible k-points) on 4 vCPUs (Intel Xeon), summing to 42 s.", "Together these used 10 vCPU-minutes."]}}